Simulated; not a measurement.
{"formula": "Ta5S8", "space_group": "P312", "property": "relaxed structure and formation energy", "method": {"name": "r²SCAN+rVV10", "program": "dft", "known_error": "On layered crystals in our tests, it missed measured formation enthalpies by 0.08 eV per atom and volumes by 1.9% on average. Its competing phases and elements may have used any of our builds. Put on one zero, their energies agreed within 0.13 meV per atom in nine of ten, but about one magnetic run in fifty ended in another state."}, "notes": ["A learned potential took the relaxation's first steps, and DFT finished it. No distortion of lower symmetry was looked for, except any that an order of spins or orbitals brings, so the crystal may be unstable against one.", "The values with spin–orbit coupling rest on a further run, with no atom moved and the spins started along c. All the others leave it out.", "The hull is built from a list of measured and predicted phases of these elements, in the same method. Most of those were relaxed by a learned potential and then loosely by DFT, which in a few left the potential's cell as it was.", "In our tests the cohesive energies of 22 transition metals missed by 0.4 eV per atom on average, and a compound carries its elements' errors in proportion.", "The states at the Fermi level are averaged over about 0.1 eV.", "A label such as Ta1 counts that element's sites, in the structure's order.", "The formation energy is relative to bcc Ta and orthorhombic S₈.", "The magnetic orders were compared without spin–orbit coupling, which is strong on Ta, and can change which is lowest.", "r²SCAN+rVV10 can give a metal moments that are too large, or that the real one lacks, and can choose the wrong order."], "caution": "Some of these results are doubtful; see the notes after them.", "structure": {"cell": {"a": 5.735, "c": 24.862}, "sites": [["Ta", "1a", 0, 0, 0], ["Ta", "2g", 0, 0, 0.1275], ["Ta", "2g", 0, 0, 0.3789], ["Ta", "2h", "1/3", "2/3", 0.1255], ["Ta", "2h", "1/3", "2/3", 0.2538], ["Ta", "2h", "1/3", "2/3", 0.3802], ["Ta", "2i", "2/3", "1/3", 0.1264], ["Ta", "2i", "2/3", "1/3", 0.3789], ["S", "6l", 0.3334, 0.0019, 0.5586], ["S", "6l", 0.3333, -0.0006, 0.6851], ["S", "6l", 0.335, 0.0024, 0.1901], ["S", "6l", 0.3349, 0.001, 0.063]], "relaxed_in": "r²SCAN+rVV10", "before_relaxation": {"source": "a guess, made by putting other elements into another crystal's structure, and relaxing or resizing it with learned potentials", "space_group": "P312", "cell": {"a": 5.775, "c": 25.068}, "sites": [["Ta", "1a", 0, 0, 0], ["Ta", "2g", 0, 0, 0.1246], ["Ta", "2g", 0, 0, 0.3716], ["Ta", "2h", "1/3", "2/3", 0.1235], ["Ta", "2h", "1/3", "2/3", 0.2488], ["Ta", "2h", "1/3", "2/3", 0.3718], ["Ta", "2i", "2/3", "1/3", 0.124], ["Ta", "2i", "2/3", "1/3", 0.3716], ["S", "6l", 0.3334, 0.0004, 0.567], ["S", "6l", 0.3332, 0.002, 0.6921], ["S", "6l", 0.3345, 0.0028, 0.1869], ["S", "6l", 0.3355, 0.0012, 0.0611]]}}, "values": {"formation_energy_eV_per_atom": -1.239, "energy_above_hull_meV_per_atom": 20, "cohesive_energy_eV_per_atom": 6.34, "band_gap_eV": 0.0, "states_at_fermi_level_per_eV_per_atom": 0.25, "unenhanced_sommerfeld_coefficient_mJ_per_K2_per_mol_of_atoms": 0.59, "density_g_per_cm3": 8.17, "volume_Å3_per_atom": 18.16, "magnetic_order": "antiferromagnetic", "kind_of_order_is_decided_in_this_method": false, "net_moment_μB_per_formula_unit": 0.0, "formation_energy_with_spin_orbit_eV_per_atom": -1.233, "band_gap_with_spin_orbit_eV": 0.0, "states_at_fermi_level_with_spin_orbit_per_eV_per_atom": 0.25, "dimensions_of_bonding": 2, "is_polar": false, "nearest_neighbours_Å": {"Ta–S": 2.44}, "neighbours": {"Ta1": "6 S at 2.48 Å [TaS₆ octahedron, angles 84 to 96°]", "Ta2, Ta4 and Ta6": "6 S at 2.45 to 2.51 Å and 7 Ta at 3.14 to 3.31 Å [TaS₆ trigonal prism]", "Ta3, Ta7 and Ta8": "6 S at 2.46 to 2.49 Å and 6 Ta at 3.31 Å [TaS₆ trigonal prism]", "Ta5": "6 S (3 at 2.44 and 3 at 2.49 Å) and 2 Ta at 3.14 and 3.19 Å [TaS₆ octahedron, angles 84 to 96°]", "S1": "3 Ta (1 at 2.45 and 2 at 2.46 Å)", "S2, S3 and S4": "4 Ta at 2.44 to 2.51 Å"}, "lowest_mixture_of_other_formulas": [{"formula": "Ta3S5", "space_group": "P1", "share_of_atoms": 0.615, "formation_energy_eV_per_atom": -1.266, "structure_is_by_analogy": true}, {"formula": "Ta2S3", "space_group": "P6_322", "share_of_atoms": 0.385, "formation_energy_eV_per_atom": -1.235, "structure_is_by_analogy": true}], "energy_above_that_mixture_meV_per_atom": 15}, "notes_on_the_results": {"notes": ["Through its 6 S, each Ta shares faces with 0 to 2 Ta, edges with 0 to 6 Ta, and corners with 0 to 12 Ta (Ta–S–Ta 134 to 135°).", "The strongest bonds, judged by their lengths, form layers, and the shortest contact between those is S–S at 3.47 Å.", "The crystal lies 20 meV per atom above another structure of this formula, one built by analogy with a form of Nb₄VS₈, in space group P6_3/mmc. That structure has a formation energy of −1.259 eV per atom and 18.2 Å³ per atom, and is listed with 26 atoms in its primitive cell. On its own mesh of k-points, that structure's gap is zero in r²SCAN+rVV10 (a full calculation may find another magnetic order, and a gap that differs by about 1 eV).", "The relaxed crystal is itself among the listed phases, one built by analogy with a form of Nb₅S₈.", "The magnetic order is undecided, since the lowest states are too close to rank with confidence."]}, "run_times": {"relaxation_and_ground_state": ["The learned potential PET-MAD, first guess at the structure, which DFT may not use (39 atoms): 12 s on 4 vCPUs (AMD EPYC).", "r²SCAN+rVV10 single point, 19 runs: from 13 s (39 atoms, 25 k-points, spin-polarised, light settings) to 7.4 min (78 atoms, 36 k-points, spin-polarised, light settings) on 16 vCPUs, summing to 26 min.", "r²SCAN+rVV10 relaxation, 10 runs (spin-polarised): from 89 s (78 atoms, 81 k-points, 5 steps) to 8.8 min (78 atoms, 75 k-points, 5 steps) on 16 vCPUs, summing to 37 min.", "r²SCAN+rVV10 single point with band energies (78 atoms, 81 k-points, bands at 30 k-points, spin-polarised): 5.3 min on 16 vCPUs (Intel Xeon).", "r²SCAN+rVV10 single point with density of states (78 atoms, 25 k-points, 200-point k-mesh for the density of states, spin-polarised): 77 s on 16 vCPUs (AMD EPYC).", "r²SCAN+rVV10+SOC single point with density of states (78 atoms, 25 k-points, 200-point k-mesh for the density of states): 3.4 min on 16 vCPUs (AMD EPYC).", "Together these used 20 vCPU-hours."]}}